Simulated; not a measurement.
{"formula": "HgS", "space_group": "P3_221", "property": "point defect", "of": {"defect": "interstitial Hg"}, "method": {"name": "DD-RSH-CAM supercell at one k-point, with the atoms relaxed from where r²SCAN+rVV10 left them after a search in PBEsol, and corrected for its size, with r²SCAN+rVV10's changes of energy in a larger supercell of 144 atoms", "program": "VASP 6.6.1, with our DFT code for the band gap and the permittivities, and pydefect 0.10.1 for the correction", "known_error": "This sort of defect wasn't checked systematically, but donors' levels deeper than 0.1 eV were 0.4 eV from measured ones on average, and anion vacancies' 0.2 eV; those tests had no larger supercell and no relaxation in the hybrid."}, "notes": ["Charges from +2 to −2 were calculated, in a supercell of 54 atoms whose images lie 12.0 Å apart. There, at one mean-value k-point, away from Γ, VASP relaxed twelve defect structures with PBEsol, and then, with r²SCAN+rVV10, the best at each charge that the defect held. A relaxation stops, often at its first step in the second functional, once it is predicted to gain under 4 meV more in the first or 8 meV in the second, and that gain is counted. One that runs out of steps may have up to 50 meV left. The size correction (after Kumagai and Oba) uses a static permittivity of 15 to 21 by axis.", "Only the nearest neighbours are listed, so longer bonds may be left out.", "The remaining notes are on the crystal's structure and ground state.", "The gap in r²SCAN+rVV10 is typically 20 to 30% too narrow, by our tests."], "caution": "Some of these results are doubtful; see the notes after them.", "structure": {"cell": {"a": 4.161, "c": 9.534}, "sites": [["Hg", "3a", 0.2768, 0, "2/3"], ["S", "3b", 0.5076, 0, "1/6"]], "relaxed_in": "r²SCAN+rVV10", "starting_structure": "a measured one from the Crystallography Open Database"}, "values": {"host_band_gap_eV": 2.36, "stable_charges": null, "transition_levels": [{"charges": "+2/0", "above_valence_band_eV": null, "below_conduction_band_eV": null}, {"charges": "0/-2", "above_valence_band_eV": null, "below_conduction_band_eV": null}]}, "ground_state": {"method": "r²SCAN+rVV10", "program": "our DFT code", "energy_above_hull_meV_per_atom": 0, "magnetic_order": "none"}, "notes_on_the_results": {"notes": ["VASP then relaxed the perfect cell and five of the defect's structures in DD-RSH-CAM, on the same lattice but without dispersion forces. The perfect cell's atoms moved by up to 0.01 Å, which gained 0.01 eV, and the defect's structures were given the same moves beforehand. The valence-band top is the perfect cell's highest level, moved by r²SCAN's step from its k-point to the true top. The gap of 2.36 eV is DD-RSH-CAM's by our DFT code on r²SCAN's structure, less the 0.02 eV by which relaxing narrowed it at the cell's k-point. These values leave out spin–orbit coupling, which narrows the ground state's gap by 0.02 eV. DD-RSH-CAM's share of exact exchange falls from 100% at short range to 13% at long range, which is the inverse of the crystal's electronic permittivity, and is half way between at 0.4 Å.", "With r²SCAN+rVV10, VASP also relaxed the states that are stable or nearly so in a larger supercell, of 144 atoms whose images lie 15.7 Å apart, and corrected them likewise. That changed their energies by +0.26 eV at +2, +0.06 eV at 0, +0.15 eV at −1 and +0.23 eV at −2. DD-RSH-CAM wasn't run in that cell, and its energies at those charges are given the same changes.", "As the Fermi level rises through the gap, the defect's charge seems to go from +2 to 0, then −2. (+2/0) isn't settled: at a charge of +1, the search for a trapped electron found only one that has at most a quarter of its orbital on any one atom, and whose depth this method can't give. Such a carrier can still be a small polaron that one atom shares with its neighbours. By r²SCAN or r²SCAN+rVV10, with the self-interaction taken out, most that we examined had over two thirds of their orbital on seven atoms. Whatever that state's energy, the charges +2 and 0 cross 1.70 eV above the valence-band top and 0.66 eV below the conduction-band bottom. The charge of 0 may not be stable at all, since the state at a charge of +1 may lie lower. (0/−2) isn't settled, and came out 2.32 eV above the valence-band top and 0.04 eV below the conduction-band bottom. It takes more than one electron at once, but there the charge −1 lies 0.02 eV higher, so near that a negative U isn't shown.", "Counting from the valence-band top, the study from r²SCAN+rVV10's energies, in HSE06's gap of 2.2 eV, has (+2/0) unsettled at 1.40 eV; (0/−1) at 1.98 eV; (−1/−2) at 1.99 eV. That puts (0/−1) 0.23 eV and (−1/−2) 0.22 eV below HSE06's conduction-band bottom. Not all of that study's levels are settled.", "At a charge of +2, it has 2 S at 2.36 Å, and one Hg atom has moved 1.4 Å away from it. At a charge of 0, it has 2 Hg at 2.71 to 2.89 Å and 4 S at 2.74 to 3.18 Å, and one Hg atom has moved 1.0 Å away from it. At a charge of −2, it has 3 Hg at 2.76 to 3.30 Å and 4 S at 2.88 to 3.13 Å, and one Hg atom has moved 1.3 Å away from it.", "The defect's own relaxation in DD-RSH-CAM gained 0.02 eV at +2, 0.02 eV at 0, 0.03 eV at −1 and 0.02 eV at −2.", "That near the conduction-band bottom, and at so high a charge, (0/−2) may not lie in the gap at all, given the error of the correction for the cell's size.", "These further numbers aren't settled. A state at a charge of +1 isn't counted, since a carrier is held only weakly or loosely, and a distortion that wasn't calculated might trap it. If it is counted, then by DD-RSH-CAM's own states, at +2, +1, 0, −1 and −2, (+2/+1) lies 0.71 eV below the conduction-band bottom, and (+1/0) lies 0.61 eV below the conduction-band bottom."]}, "run_times": {"this_property": ["Our DFT code, r²SCAN DFPT permittivity and Born charges with their ground state (6 atoms, 144 k-points, further k-points of its own for the field's response): 35 s on 4 vCPUs (Intel Xeon).", "Our DFT code, RPA@r²SCAN dielectric matrix at one q-point with its ground state (6 atoms, 4 k-points, 1,283 empty bands, 150 eV screening cutoff): 8 s on 16 vCPUs (AMD EPYC).", "Our DFT code, DD-RSH-CAM single point (6 atoms, 72 k-points): 22 s on 16 vCPUs (AMD EPYC).", "Our DFT code, DD-RSH-CAM's screened stand-in single point with band energies (6 atoms, 72 k-points, bands at 2 k-points): 36 s on 16 vCPUs (Intel Xeon).", "Our DFT code, r²SCAN single point, 2 runs (6 atoms): 6 s (72 k-points) and 11 s (300 k-points) on 4 vCPUs (AMD EPYC).", "Our DFT code, r²SCAN single point with band energies, 4 runs (6 atoms): from 6 s (72 k-points, bands at 12 k-points) to 11 s (72 k-points, bands at 69 k-points) on 4 vCPUs (AMD EPYC), summing to 30 s.", "Our DFT code, HSE06 single point with band energies (6 atoms, 72 k-points, bands at 2 k-points): 20 s on 16 vCPUs (AMD EPYC).", "Our DFT code, r²SCAN DFPT Γ-point phonons, permittivity and Born charges with their ground state (6 atoms, 144 k-points, further k-points of its own for the field's response): 19 s on 16 vCPUs (AMD EPYC).", "pydefect, finite-size charge corrections, 27 runs: 2 to 3 s each on 4 vCPUs, summing to 61 s.", "Its runs, timed or not, include those on the perfect crystal, and the semilocal search for the defect's structures."]}}